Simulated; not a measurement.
{"formula": "InSiS3", "space_group": "C2/m", "property": "point defect", "of": {"defect": "In vacancy"}, "method": {"name": "r²SCAN+rVV10 supercell at one k-point, searched from several starting structures in PBEsol, corrected for its size, and set against HSE06's band edges", "program": "VASP 6.6.1, with our DFT code for the band edges and the permittivity, and pydefect 0.10.1 for the correction"}, "notes": ["Charges from +3 to −3 were calculated, in a supercell of 50 atoms whose images lie 10.3 Å apart. There, at one mean-value k-point, away from Γ, VASP relaxed 21 defect structures with PBEsol, and then, with r²SCAN+rVV10, the best at each charge that the defect held. A relaxation stops, often at its first step in the second functional, once it is predicted to gain under 4 meV more in the first or 8 meV in the second, and that gain is counted. One that runs out of steps may have up to 50 meV left. The size correction (after Kumagai and Oba) uses a static permittivity of 7.3 to 14.6 by axis.", "Only the nearest neighbours are listed, so longer bonds may be left out.", "The remaining notes are on the crystal's structure and ground state.", "The gap in r²SCAN+rVV10 is typically 20 to 30% too narrow, by our tests."], "caution": "Some of these results are doubtful; see the notes after them.", "structure": {"cell": {"a": 11.987, "b": 3.532, "c": 10.344, "beta": 91.49}, "sites": [["In", "4i", 0.0937, 0, 0.082], ["Si", "4i", 0.3942, 0, 0.2956], ["S", "4i", 0.1464, 0, 0.5897], ["S", "4i", 0.3091, 0, 0.1141], ["S", "4i", 0.4303, 0, 0.7359]], "relaxed_in": "r²SCAN+rVV10", "starting_structure": "a calculated one from the Alexandria database"}, "values": {"stable_charges": null, "transition_levels": null, "formation_energy_with_fermi_level_at_valence_band_top_eV": null, "formation_energy_with_fermi_level_in_mid_gap_eV": null}, "ground_state": {"method": "r²SCAN+rVV10", "program": "our DFT code", "energy_above_hull_meV_per_atom": 61, "magnetic_order": "none"}, "notes_on_the_results": {"notes": ["The band edges are HSE06's, by our DFT code, 2.3 eV apart. Aligned by the mean electrostatic potential, HSE06's valence-band top lies 0.25 eV below r²SCAN+rVV10's, and its conduction-band bottom 0.20 eV above r²SCAN+rVV10's, whose gap is 1.84 eV with the supercell's settings. Unless it is said below, a deep level stays put while those edges move, so its depth changes by that edge's shift.", "The defect's levels aren't settled, since at a charge of +3 the whole cell rearranged. Started from the same rearrangement, the perfect supercell gains nothing that matters in PBEsol, so the rearrangement is the defect's own, and reaches too far for this cell.", "The study goes on without counting those runs of the defect, so none of the numbers below is settled. That leaves no calculated state at a charge of +3, though one there may be stable. It may lie far lower, so any formation energy below may be far too high, and any charge beyond those that were calculated is a guess. As the Fermi level rises through the gap, the defect's charge goes from 0 to −1, then −3. (0/−1) lies 0.70 eV above the valence-band top and 1.58 eV below the conduction-band bottom: its hole traps itself on and around one In (one with 1 In and 5 S neighbours). That comes from the closed shell's own orbital, counted from the band edge, which avoids the self-interaction that spreads such a carrier. This level moves with that edge, so HSE06's shift is no part of its depth. In our tests a carrier that spreads this far over its neighbours came out 0.2 to 0.3 eV too deep in a cell of the usual size. (−1/−3) lies 1.43 eV above the valence-band top and 0.86 eV below the conduction-band bottom. It takes more than one electron at once, but there the charge −2 lies 0.04 eV higher, so near that a negative U isn't shown.", "At a charge of −1, its 5 nearest S (at first 2.59 to 2.95 Å away) move about 0.1 Å inwards, and its nearest In (at first 2.78 Å away) moves about 0.25 Å outwards. At a charge of −3, one In atom nearby moves 1.2 Å, to lie between two empty sites, and then has 9 S at 3.12 to 3.66 Å, 4 In at 3.60 to 3.68 Å and 2 Si at 3.75 Å. At a charge of 0 the defect has the trapped hole. 20% of its orbital is on one In, with 18% on another In and 26% in all on four S nearby. The first In's 5 bonds to S, of 2.57 to 2.92 Å, shorten by between 0.01 and 0.15 Å, and its bond to In, of 2.78 Å, lengthens by 0.22 Å. The In moves 0.19 Å relative to those neighbours.", "Formation energy, not settled: 1.29 eV with the Fermi level in mid-gap (1.73 eV at the valence-band top and −1.58 eV at the conduction-band bottom), under the conditions of growth that favour the defect most, with a chemical potential, counted from the element at 0 K, of −0.38 eV for In, in equilibrium with solid InS from the Materials Project and solid In₂S₃ from the Materials Project. Under the conditions that favour it least, it costs 0.09 eV more. Where the energy is below zero, the defect would form until it had moved the Fermi level. These energies put the crystal 60 meV per atom above its competing phases of other formulas, so it is taken as level with them, which narrows the chemical potentials' range or fixes them.", "At a charge of −3 the defect can capture a hole from the valence-band top, which frees 1.39 eV. Its luminescence isn't settled, since its levels aren't, so these numbers are only for information. The atoms then move, by 11.5 amu^½ Å in mass-weighted distance, and give 0.55 eV to phonons, so the emission peaks at 0.84 eV. Of that relaxation, 0.10 eV is the correction for the cell's size, mostly for the ions' polarisation beyond it. The motion and its forces are only those within the cell. By the forces that set off that motion, the phonons' mean energy is 14 meV, and so the Huang–Rhys factor is 40. That makes the band 0.20 eV wide at half its height in the cold, and 0.40 eV at 300 K. The two states' parabolas cross 0.33 eV up, which is the classical barrier to capture without light. Any error in HSE06's gap passes into these energies. This capture is at the level (−2/−3), 1.39 eV above the valence-band top and 0.90 eV below the conduction-band bottom. That isn't among the levels above, since the state at a charge of −2 misses being stable by 0.04 eV where it comes nearest. In that state, with one unpaired electron and 48% of the atoms' spin on one In, its 5 nearest S (at first 2.59 to 2.95 Å away) move about 0.1 Å inwards, and its nearest In (at first 2.78 Å away) moves about 0.2 Å inwards.", "At a charge of +3 at least one starting structure didn't settle, or rearranged the whole cell, and is left out. At a charge of +2, r²SCAN+rVV10's own state would be stable. It is left out, since this method can't put a further hole's energy on the same footing as the trapped first one's, so the defect may well turn positive.", "These further numbers aren't settled. A state at a charge of +3 isn't counted, since the whole cell rearranged. If it is counted, then by r²SCAN+rVV10's own states, at +3, +2, +1, 0, −1, −2 and −3, without the trapped one, (+3/−1) lies 0.63 eV above the valence-band top.", "The remaining notes are on the crystal's structure and ground state.", "The crystal lies 61 meV per atom above another structure of this formula, one built by analogy with a form of InSiTe₃, in space group P-31m."], "on_the_method": {"known_error": "This sort of defect wasn't checked systematically, but donors' levels deeper than 0.1 eV were 0.4 eV from measured ones on average, and anion vacancies' 0.6 eV; formation energies were 0.5 eV off for Schottky and Frenkel pairs, nearly all in halides, and a like calculation of neutral oxygen vacancies was 0.8 eV off."}}, "run_times": {"this_property": ["Our DFT code, r²SCAN single point, 2 runs (10 atoms): 8 s (60 k-points) and 14 s (192 k-points) on 4 vCPUs (AMD EPYC).", "Our DFT code, r²SCAN single point with band energies (10 atoms, 60 k-points, bands at 105 k-points): 8 s on 16 vCPUs (AMD EPYC).", "Our DFT code, r²SCAN single point with band energies, 2 runs (10 atoms, 60 k-points): 9 s (bands at 44 k-points) and 11 s (bands at 33 k-points) on 4 vCPUs (AMD EPYC).", "Our DFT code, HSE06 single point with band energies (10 atoms, 60 k-points, bands at 6 k-points): 86 s on 16 vCPUs (AMD EPYC).", "Our DFT code, r²SCAN single point with band energies (10 atoms, 96 k-points, bands at 4 k-points): 14 s on 4 vCPUs (Intel Xeon).", "Our DFT code, r²SCAN DFPT Γ-point phonons, permittivity and Born charges with their ground state (10 atoms, 80 k-points, further k-points of its own for the field's response): 22 s on 16 vCPUs (AMD EPYC).", "pydefect, finite-size charge corrections, 47 runs: 1 to 3 s each on 4 vCPUs, summing to 1.8 min.", "Its runs, timed or not, include those on the perfect crystal, and any on an element, but not those behind its hull of competing phases."]}}